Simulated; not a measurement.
{"property": "binding of a point defect to a dislocation", "host": "GaP", "host_structure": "zinc-blende", "dislocation": "90° Shockley partial", "burgers_vector": "1/6⟨112⟩, 2.23 Å long", "line": "⟨110⟩", "glide_plane": "{111}", "core": "P core", "form": "glide set, with the double-period reconstruction", "defect": "Se in place of P", "series": ["Substitutes for P, and its vacancy, at the 90° Shockley partial (P core; double period) in GaP, by defect", "Se in place of P at the dislocations of GaP, by dislocation"], "definition": "The defect's energy in the perfect crystal less that at its best place found at the core, each over the same cell without it, so that a positive value means attraction. The defect is defined by the atoms added and removed, and may take any shape. The main value has the Fermi level at the middle of each method's own gap, and on each side the charge that HSE06 makes stable there, among those found. The cores' own bands keep their filling.", "cell": "A periodic cell of 576 atoms, 15.4 Å long along the line, has two straight dislocations of opposite sign, joined by a ribbon of intrinsic stacking fault. Each lies 19 Å from the nearest other, and the cell was strained to cancel its mean stress, except along the line. The two cores are chemically unlike, and can carry opposite charges, which shifts each one's electrostatic potential. One dislocation takes the defect.", "method": "Plane-wave PAW DFT in our DFT code, at 0 K, with no vibrations or spin–orbit coupling. Every run has a cutoff of 330 eV (the middle of its fade, and below the program's default for many elements) and Gaussian smearing of 0.01 eV. r²SCAN relaxed the structures, at its own lattice. The values in HSE06 and a dielectric-dependent r²SCAN hybrid (10.7% exact exchange, which is 1/ε∞ in r²SCAN) are single points on those. Each supercell's energy follows our DFT code's search for lower electronic states, magnetic ones included. The reference is a perfect supercell of 576 atoms with the same length along the line. Forces are under 0.02 eV/Å, at the k-point (¼, ¼, ¼). Charged cells have Kumagai and Oba's correction, with r²SCAN's static permittivity (a mean of 11.4), and the two cells are aligned by the potential at the atoms farthest from the cores. A charge counts only where our own test finds its carriers bound to the defect, and not spread through the cell or along a core. A carrier that only a hybrid's own relaxation would trap is missed.", "search": "At the core the learned potential PET-MAD made 64 relaxations, from unlike sites and from random leaps. At each charge of the main search another learned potential relaxed 44 starts. DFT relaxed 45 structures: the lowest of those and some sites picked for their strain or bonding, and at other charges its own lowest and some with a bond opened, and some for their likeness to the crystal's best, and some from forms that were found for like defects or in other cells. The perfect crystal was searched likewise, with 6 in DFT.", "known_errors": "This kind of calculation missed its small check against measurements. In Si, r²SCAN binds neutral O 44% and neutral B 90% more strongly than measured, and neutral Au 53% more weakly, though measurements average over sites. A weaker check of sites, mostly against images of nitride alloys, passed with 9 of 10: in eight cases in GaN, AlN and diamond (four from one experiment) r²SCAN puts the solute on the observed side of the core, as its size alone would, and in GaN it picks the dislocation that gathers more Al, but not the one that gathers more Mg. Binding energies in other hosts, and the charge levels, are unchecked. In 15 repeats, a cell with 1.8 times the atoms changed r²SCAN's binding by 0.025 eV (3%) on average, and by up to 0.08 eV (20%) for a charged dopant in GaAs. In 5, a longer line changed it by 0.016 eV (1%) on average. In 29 random cases, two searches from different seeds, one twice as wide and neither with exchanges of atoms, gave main values within 0.05 eV in 25. For a vacancy and an interstitial in SiC they differed by 0.6 and 0.7 eV (19 and 66%). In 6 cases the energy at some charge differed by over 0.1 eV, so the other charges and the levels are less sure. On 67 bindings in 14 semiconductors, r²SCAN in VASP differed by 0.024 eV (2%) on average, and at most by 0.18 eV (43%), for Cu in InP. That leaves out five in which VASP ended in another spin state, and those in which it gave no value. In 58 tests of r²SCAN, PBEsol and RPBE on small cells, these settings gave forces within 0.5% of those at 600 eV with the default cores.", "doubts": ["A charged defect's binding here includes the electrostatic potential of a charged line, which depends on the distance to the other core, and in a real crystal on its screening.", "Some of these results are doubtful; see the notes after them."], "charge": {"at_the_core": -1, "in_the_perfect_crystal": 1}, "binding_energy_eV": {"r²SCAN": 1.05, "HSE06": 0.82, "dielectric-dependent r²SCAN hybrid": 1.0}, "agreement": "All find attraction. They span 0.23 eV, or 24% of their mean size.", "by_charge": {"+1": {"r²SCAN at the core": "4 Ga at 2.52–2.68 Å, 0.0 μB", "r²SCAN in the perfect crystal": "4 Ga at 2.53 Å, 0.0 μB", "binding_eV": {"r²SCAN": -0.15, "HSE06": -0.17}}, "0": {"r²SCAN at the core": "4 Ga at 2.52–2.65 Å, 1.0 μB, and metastable, as freeing carriers to a band gains 0.26 eV", "r²SCAN in the perfect crystal": "leaves electrons in a band"}, "−1": {"r²SCAN at the core": "3 Ga at 2.41–2.50 Å, 0.0 μB", "r²SCAN in the perfect crystal": "3 Ga at 2.47 Å, 0.0 μB, and metastable, as freeing carriers to a band gains 0.35 eV"}, "−2": {"r²SCAN at the core": "3 Ga at 2.40–2.48 Å, 1.0 μB", "r²SCAN in the perfect crystal": "not calculated"}, "−3": {"r²SCAN at the core": "3 Ga at 2.43–2.47 Å, 0.0 μB", "r²SCAN in the perfect crystal": "leaves electrons in a band"}}, "charge_levels": {"about": "Transitions between the charges that count, in eV above the perfect crystal's valence edge, so with no shallow, hydrogen-like ones. HSE06 has only the charges that r²SCAN makes stable, or nearly so, in or near its gap, at the core or in the crystal. The core's are given only within the window in which the clean core stays neutral, as judged by the clean array's bands and by opening a bond to trap two carriers. Here it's narrowed by a deeper trap, which separate runs found by relaxing a guest's charged form without the guest.", "r²SCAN": {"crystal's_gap": 1.85, "in_the_perfect_crystal": "none found", "window": [0.45, 0.92], "at_the_core": {"−1/−3": 0.87}, "binding_eV_with_the_Fermi_level_at_the_window's_ends": [0.1, 1.13]}, "HSE06": {"crystal's_gap": 2.23, "in_the_perfect_crystal": "none found", "window": [0.52, 1.25], "at_the_core": {"+1/−1": 0.62, "−1/−3": 1.19}, "binding_eV_with_the_Fermi_level_at_the_window's_ends": [-0.17, 1.21]}}, "by_place": {"about": "r²SCAN's binding at each unlike place that it relaxed, with the charge +1 there and in the perfect crystal. It leaves out 2 where the defect didn't hold that charge or the other dislocation changed, which may be lower.", "columns": ["x from the core's middle (Å)", "y", "the clean site's volume (% over the crystal's)", "nearest atoms", "binding (eV)"], "rows": [[-8.8, 9.4, 0.2, "4 Ga at 2.52–2.53 Å", -0.01, "between the dislocations"], [-3.4, 3.0, 3.5, "4 Ga at 2.52–2.68 Å", -0.15], [3.6, 3.0, 3.1, "4 Ga at 2.55–2.59 Å", -0.17], [0.2, 3.0, 6.7, "4 Ga at 2.55–2.68 Å", -0.2], [0.0, 2.9, 6.2, "4 Ga at 2.49–2.75 Å", -0.21], [-3.3, 3.0, 3.9, "4 Ga at 2.52–2.62 Å", -0.21], [3.6, 3.0, 3.7, "4 Ga at 2.52–2.60 Å", -0.22], [-2.1, -3.5, -6.4, "4 Ga at 2.43–2.50 Å", -0.29], [0.8, -0.3, -1.4, "1 P + 3 Ga at 2.38–2.66 Å", -0.87]]}, "structures_in_r²SCAN": {"about": "Of the main states. Atoms are given in Å from the guest, with z along the line, and at the core y normal to {111}. The crystal's nearest neighbours are 2.36 Å apart. A Löwdin charge depends on its basis, and suits only a comparison of the two places.", "clean_core": {"period_ang": 7.71, "in_7.71_ang_of_line": {"rings_of_3_4_5_or_7_atoms": {"5": 4, "7": 8}, "atoms_without_their_four_usual_neighbours": {"P bonded to 3 Ga and 1 P": 4}}, "shortest_and_longest_bonds_ang": {"Ga–P": [2.29, 2.49], "P–P": [2.25, 2.25]}, "least_and_greatest_bond_angle_deg": [93, 133]}, "at_the_core": {"ang_from_the_core's_middle": 0.5, "side": "level with its middle", "clean_site's_Voronoi_volume_percent_over_the_crystal's": -1.4, "clean_site's_neighbours": {"Ga": 3, "P": 1}, "electron's_potential_energy_at_the_clean_site_over_the_far_atoms'_eV": -1.02, "nearest_atoms": "3 Ga at 2.41–2.50 Å", "ang_off_its_site": 0.74, "host_atoms_that_moved_over_0.3_bonds": 4, "Lowdin_charge_e": -0.05, "moment_added_to_the_cell_muB": 0.0, "charge_correction_eV": 0.07, "atoms": ["Se 0.00 0.00 0.00", "Ga -1.11 0.89 -1.95", "Ga -0.30 -2.41 -0.05", "Ga -1.12 0.85 2.06", "P 2.52 0.02 1.74", "P -0.48 3.13 1.88", "P 0.70 -3.11 1.93", "P -3.32 0.04 1.76", "Ga 3.68 0.79 -0.15", "P 0.82 -3.11 -1.98", "P 0.00 0.03 -3.79", "P -0.56 3.20 -1.98", "P -3.31 0.08 -2.06", "P -2.51 -3.13 -0.12", "Ga 2.89 -2.26 1.82"]}, "in_the_perfect_crystal": {"nearest_atoms": "4 Ga at 2.53 Å", "ang_off_its_site": 0.0, "host_atoms_that_moved_over_0.3_bonds": 0, "Lowdin_charge_e": 0.01, "moment_added_to_the_cell_muB": 0.0, "charge_correction_eV": 0.07, "atoms": ["Se 0.00 0.00 0.00", "Ga -1.19 0.84 2.06", "Ga -1.19 0.84 -2.06", "Ga 2.38 0.84 0.00", "Ga 0.00 -2.53 0.00", "P 0.01 -0.01 3.88", "P 0.01 -0.01 -3.88", "P -1.12 3.17 -1.93", "P 3.35 -0.01 1.95", "P -1.12 3.17 1.93", "P 2.23 3.17 0.00", "P 3.35 -0.01 -1.95", "P -3.36 -0.01 1.93", "P -3.36 -0.01 -1.93", "P 1.12 -3.16 1.95", "P 1.12 -3.16 -1.95", "P -2.25 -3.16 0.00"]}}, "notes_on_the_results": {"doubts": ["Atoms over two bonds from the defect moved by up to 1.2 Å, so the core has shifted or been rebuilt, and the value holds for one defect in each 15 Å of line.", "In r²SCAN the clean cell would itself take up charge at that Fermi level, so the neutral line isn't the true reference there."]}, "run_times": ["r²SCAN relaxation of the host alone in the dipole's cell, with a search for lower electronic states, in our DFT code (576 atoms): 44 s on one H200.", "a search of a defect's sites and shapes, with the learned potential PET-MAD, 2 runs (576 atoms): 148 to 244 s each on 16 vCPUs (AMD EPYC, AMD EPYC 9755).", "r²SCAN relaxation of the defect in the dipole's cell, with a search for lower electronic states, in our DFT code, 45 runs (576 atoms): 46 to 202 s each on one H100.", "relaxations with a learned potential, and not DFT, 9 runs (576 atoms): 5 to 13 s each on one shared H100.", "r²SCAN relaxation of the host after the guest has left, in the dipole's cell, with a search for lower electronic states, in our DFT code, 6 runs (576 atoms): 57 to 80 s each on one H100.", "HSE06 single point of the defect in the dipole's cell, with a search for lower electronic states, in our DFT code, 3 runs (576 atoms): 110 to 112 s each on one H100.", "HSE06 single point of the host alone in the dipole's cell, with a search for lower electronic states, in our DFT code (576 atoms): 79 s on one H200.", "r²SCAN relaxation of carriers that the clean core traps, in the dipole's cell, with a search for lower electronic states, in our DFT code, 2 runs (576 atoms): 50 to 233 s each on one H100.", "HSE06 single point of carriers that the clean core traps, in the dipole's cell, with a search for lower electronic states, in our DFT code (576 atoms): 93 s on one H100.", "dielectric-dependent r²SCAN hybrid single point of the defect in the dipole's cell, with a search for lower electronic states, in our DFT code (576 atoms): 136 s on one H100.", "dielectric-dependent r²SCAN hybrid single point of the host alone in the dipole's cell, with a search for lower electronic states, in our DFT code (576 atoms): 105 s on one H200.", "r²SCAN relaxation of the host alone in the perfect supercell, with a search for lower electronic states, in our DFT code (576 atoms): 35 s on one H200.", "r²SCAN relaxation of the defect in the perfect supercell, with a search for lower electronic states, in our DFT code, 6 runs (576 atoms): 45 to 127 s each on one H100.", "HSE06 single point of the defect in the perfect supercell, with a search for lower electronic states, in our DFT code, 2 runs (576 atoms): 114 to 119 s each on one H100.", "HSE06 single point of the host alone in the perfect supercell, with a search for lower electronic states, in our DFT code (576 atoms): 79 s on one H200.", "dielectric-dependent r²SCAN hybrid single point of the defect in the perfect supercell, with a search for lower electronic states, in our DFT code (576 atoms): 140 s on one H100.", "dielectric-dependent r²SCAN hybrid single point of the host alone in the perfect supercell, with a search for lower electronic states, in our DFT code (576 atoms): 112 s on one H200."]}